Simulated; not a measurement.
{"step": "AlHI2* → AlHI* + I*", "face": "IrAl(110)", "about": "Part of a network of reactions for the thermal atomic layer deposition of IrAl on itself. The slab was cut from the crystal at rev-vdW-DF2's lattice (a = 3.006 Å), and is 6.5 Å thick, with its lowest 50% of atoms held and Al and Ir outermost. In rev-vdW-DF2 it had the lowest surface energy, by only 1 to 3%, of 8 endings of 5 low-index faces that aren't polar, each in its smallest cell, at chemical potentials midway between those of the film's equilibria with its two neighbouring solids. In rev-vdW-DF2's tests of this slab with Cl, CO and an adatom, a finer k-mesh than the energies' moved an energy of adsorption by up to 0.04 eV (2.2%), a wider cell (where the site was the same) by 0.02 eV (1.0%), and more held layers by 0.08 eV (4.1%), where the percentages are of those energies' mean size.", "method": "Plane-wave PAW DFT in our DFT code. rev-vdW-DF2 made the structures and vibrations, from starts that learned potentials proposed, and r²SCAN+rVV10, optB88-vdW and RPBE are single points on those structures. optB88-vdW is close kin to rev-vdW-DF2, so their agreement shows little, and RPBE has no dispersion, so it binds large fragments too weakly. A star marks what is adsorbed. Each fragment is alone in its cell on a clean face, where a film that grows is crowded and rough. Energies are electronic, with no zero-point energy unless they say so. The slab is Al32Ir32, with its lowest 32 atoms held, in a cell of 1.02 nm² by 22.5 Å, with a dipole correction. Its k-mesh is 2×2 shifted for structures and 3×3 for energies, which are extrapolated from a Gaussian smearing of 0.2 eV. Each energy had a search for lower electronic states. rev-vdW-DF2's also tested for a magnet, and the other methods have spin only where it found one. Wavenumbers are with the slab held still, so by the reduced mass the stretch of a bond to one of its atoms is too low, by up to about half where that atom is much the lighter. Reactants and products are each at their lowest found, and apart, from runs that aren't among those timed here. Free molecules and solids were relaxed in rev-vdW-DF2 too, in cells and meshes of their own, and each method has one cutoff for them and the slab. Atoms count as bonded within 1.22 times the sum of their covalent radii plus 0.1 Å, and hollows of different stacking aren't told apart.", "search": "The learned potential PET-MAD began 18 scans and 40 guesses with the bonds half made, and refined the lowest, which it also tried at 24 other places. Another learned potential climbed from 32 copies of the lowest tops. DFT tried 2 of the lowest paths, and a lower one may exist. Moves between sites and conformers are taken to be faster than the step. One calculator jumped between all these structures, which is the likely cause of any warning on its trajectory's energy.", "known_errors": ["Against 15 barriers of small molecules on Ru, Rh, Ir and NiAl, derived from measurements (three are those of functionals that match molecular beams, one of them RPBE), the mean absolute error was 0.41 eV (46% of the mean size) in rev-vdW-DF2, 0.50 (55%) in r²SCAN+rVV10, 0.35 (39%) in optB88-vdW and 0.16 (18%) in RPBE. On average rev-vdW-DF2 put the 7 from the gas 0.56 eV (77%) too low, the 5 splittings on the surface 0.29 eV (31%) too low and the 3 recombinations 0.28 eV (22%) too high. In rev-vdW-DF2, 29 differences between them of over 0.2 eV (0.87 on average) were 58% off, and 86% had the right sign. So rev-vdW-DF2 missed our pass mark (0.2 eV and 25%, with differences under 50% off and 85% right in sign). RPBE met it. Trends between faces are barely tested. No measured case had a halogen, a precursor or a large ligand, or was on Mo or a silicide.", "In all 26 whole reactions that were checked against tabulated enthalpies (of metal halides, carbonyls and RuO₄), all four methods put the way from the gaseous precursor to the film too far uphill, by a mean 1.6 to 1.9 eV a molecule (47% to 57% of the mean size). Their spread doesn't show this error, and how it's shared among the steps is unknown.", "A random 162 steps were searched again on PET-MAD alone, about three times as hard and from another seed. In rev-vdW-DF2 its top was over 0.1 eV lower (about 14% of a typical barrier) in 24, and that much higher in 11. Only 10 of the lower ones were converged saddles that lead to the products, and those were at most 0.5 eV lower.", "As a test of the program alone, VASP made r²SCAN+rVV10 single points on the same structures for 1099 steps of smaller fragments without spin. Its barriers differed from our DFT code's by a mean 0.004 eV (0.6% of their mean size), and by at most 0.03."], "outcome": "The top is a saddle that was converged on DFT's forces, with a negative curvature along its mode. DFT relaxations from its two sides gave the structures before and after it. Those could stop at 0.05 eV/Å, so either may be a shelf and no true minimum.", "top_above_the_reactants_eV": {"rev-vdW-DF2": 0.24, "r²SCAN+rVV10": 0.27, "optB88-vdW": 0.28, "RPBE": 0.55, "range": "0.31 eV, 93% of their mean size (0.04 eV without RPBE)"}, "top_above_the_free_molecule_eV": {"rev-vdW-DF2": -3.05, "r²SCAN+rVV10": -3.42, "optB88-vdW": -2.94, "RPBE": -1.85, "range": "1.57 eV, 56% of their mean size (0.48 eV without RPBE)", "signs": "agree"}, "reaction_energy_eV": {"rev-vdW-DF2": -0.46, "r²SCAN+rVV10": -0.61, "optB88-vdW": -0.34, "RPBE": -0.44, "range": "0.27 eV, 58% of their mean size (0.27 eV without RPBE)", "signs": "agree"}, "rates": {"about": "By transition-state theory, at kT/h over the highest in free energy of the top and the two sides, with no tunnelling, diffusion or count of equivalent paths. Where two fragments meet, a constant is per site, and is to be multiplied by both coverages. The adsorbate's atoms vibrate harmonically on a rigid slab, with imaginary modes and those under 50 cm⁻¹ raised to that, which understates the entropy of what is loosely bound.", "°C": [200, 300, 400], "forward": {"rev-vdW-DF2_zero_point_change_to_the_top_eV": -0.02, "rev-vdW-DF2_prefactor_over_the_top_at_300_°C_per_s": "1.5e+12", "log10_rate_constant_per_s": {"rev-vdW-DF2": [9.8, 10.2, 10.5], "r²SCAN+rVV10": [9.5, 10.0, 10.3], "optB88-vdW": [9.4, 9.9, 10.3], "RPBE": [6.5, 7.5, 8.2], "range": [3.3, 2.7, 2.3], "range_without_RPBE": [0.4, 0.3, 0.2]}}, "backward": {"rev-vdW-DF2_zero_point_change_to_the_top_eV": -0.01, "rev-vdW-DF2_prefactor_over_the_top_at_300_°C_per_s": "1.5e+12", "log10_rate_constant_per_s": {"rev-vdW-DF2": [4.8, 6.1, 7.0], "r²SCAN+rVV10": [3.0, 4.6, 5.7], "optB88-vdW": [5.7, 6.8, 7.6], "RPBE": [1.7, 3.6, 4.9], "range": [4.0, 3.2, 2.7], "range_without_RPBE": [2.7, 2.2, 1.9]}}, "from_the_gas": {"about": "Of an ideal gas that is trapped at every collision, and then either leaves or takes this step, on 15 sites a nm².", "collisions_per_site_and_s_at_10_Pa": [4800.0, 4400.0, 4000.0], "log10_chance_per_collision": {"rev-vdW-DF2": [0.0, 0.0, 0.0], "r²SCAN+rVV10": [0.0, 0.0, 0.0], "optB88-vdW": [0.0, 0.0, 0.0], "RPBE": [0.0, 0.0, 0.0], "range": [0.0, 0.0, 0.0], "range_without_RPBE": [0.0, 0.0, 0.0]}}}, "in_rev-vdW-DF2": {"apart": {"AlHI2*": "Al to 2 Al and 2 Ir; H to 1 Ir", "AlHI*": "Al to 2 Al and 2 Ir; H to 1 Ir", "I*": "I to 1 Al and 2 Ir"}, "along_the_path": {"before": {"eV_against_the_top_on_the_structures_mesh": -0.07, "parting_Al1–I3_Å": 2.94, "bonded": "Al to 1 Al and 1 Ir; I to 1 Al and 1 Ir; I to 1 Ir"}, "top": {"eV_against_the_top_on_the_structures_mesh": 0.0, "parting_Al1–I3_Å": 3.28, "bonded": "Al to 1 Al and 1 Ir; I to 1 Al and 1 Ir; I to 1 Ir"}, "after": {"eV_against_the_top_on_the_structures_mesh": -0.03, "parting_Al1–I3_Å": 3.62, "bonded": "Al to 1 Al and 1 Ir; I to 1 Al and 2 Ir; I to 1 Ir"}}, "at_the_top": {"bonds_to_the_slab_Å": {"Al1–Ir(s)": [2.39], "Al1–Al(s)": [3.12], "I3–Ir(s)": [2.77], "I3–Al(s)": [2.89], "I4–Ir(s)": [2.78]}, "own_bonds_Å": {"Al1–H2": 1.59, "Al1–I4": 2.73}, "bader_charge_e": 0.48, "bader_charges_e": {"Al1": 1.94, "H2": -0.68, "I3": -0.33, "I4": -0.45}, "work_function_eV": {"clean": 5.22, "with_it": 4.92}, "d_band_centre_of_the_bonded_atoms_when_clean_eV": -1.69, "largest_move_of_a_slab_atom_Å": 0.17, "wavenumbers_cm-1": "22i 36 49 64 96 103 112 206 320 418 528 1863", "structure_Å": "Al1 0.00 0.00 2.17; H2 -0.35 -0.58 3.61; I3 3.01 -1.31 2.27; I4 1.17 2.42 2.62; Al(s) 2.06 -0.08 -0.16; Ir(s) -0.51 -0.11 -0.16; Ir(s) 3.03 -2.54 -0.20; Ir(s) 1.25 2.39 -0.15"}}, "notes": ["No barrier was sought between the gas and its adsorbed state."], "doubts": ["Some of these results are doubtful; see the notes after them."], "notes_on_the_results": {"doubts": ["AlHI2* is 0.18 eV higher in rev-vdW-DF2 in the lowest pose found with no bond past the usual limit.", "AlHI* is 0.65 eV higher in rev-vdW-DF2 in the lowest pose found with no bond past the usual limit."]}, "run_times": ["a search for a fragment's poses with the learned potential PET-MAD (68 atoms): 445 s on 16 vCPUs (Intel Xeon).", "a search for a step's saddles with the learned potential PET-MAD (68 atoms): 317 s on 16 vCPUs (AMD EPYC).", "rev-vdW-DF2 search for a saddle and its ends in our DFT code, with the learned potential PET-MAD choosing the steps (68 atoms): 216 s on 16 vCPUs (AMD EPYC).", "rev-vdW-DF2 relaxation of a slab in our DFT code (64 atoms): 18 s on 16 vCPUs (AMD EPYC).", "rev-vdW-DF2 single point on a slab in our DFT code, with a search for lower electronic states, 3 runs (64 to 68 atoms): 18 to 173 s each on 16 vCPUs (AMD EPYC).", "r²SCAN+rVV10 single point on a slab in our DFT code, with a search for lower electronic states, 2 runs (64 to 68 atoms): 67 to 170 s each on 16 vCPUs (AMD EPYC, Intel Xeon).", "optB88-vdW single point on a slab in our DFT code, with a search for lower electronic states, 2 runs (64 to 68 atoms): 24 to 32 s each on 16 vCPUs (AMD EPYC).", "RPBE single point on a slab in our DFT code, with a search for lower electronic states, 2 runs (64 to 68 atoms): 18 to 23 s each on 16 vCPUs (AMD EPYC).", "searches for saddles and their ends with a learned potential, and not DFT (68 atoms): 13 s on one shared H100.", "rev-vdW-DF2 force constants of an adsorbate by finite differences in our DFT code (68 atoms): 178 s on 16 vCPUs (AMD EPYC)."]}